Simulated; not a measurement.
{"formula": "BaMgZnSi2", "space_group": "I-4m2", "property": "plasma frequency and Fermi velocity", "method": {"name": "r²SCAN", "program": "The DFT code and BoltzTraP2 26.3.1", "known_error": "In our tests on 28 metals, its plasma frequencies missed the measured ones by 13% in the median and were mostly too high, most of all in the magnets Fe and FeSn, at 1.7 and 2.6 times the measured."}, "notes": ["BoltzTraP2 interpolated the bands from 1221 irreducible k-points. The sums over the Fermi surface are at 300 K, without spin–orbit coupling. The plasma frequency is Drude's, unscreened. All electrons are taken to have one mean free path λ, which isn't calculated. Correlations that make electrons heavier are left out."], "structure": {"cell": {"a": 4.559, "c": 10.609}, "sites": [["Ba", "2a", 0, 0, 0], ["Mg", "2c", 0, 0.5, 0.25], ["Zn", "2d", 0, 0.5, 0.75], ["Si", "4e", 0, 0, 0.385]], "relaxed_in": "r²SCAN", "starting_structure": "a calculated one from the Open Quantum Materials Database"}, "values": {"plasma_frequency_eV": 2.49, "rms_fermi_velocity_1e5_m_per_s": 6.33, "resistivity_times_mean_free_path_1e-16_ohm_m2": 51.5, "lowest_plasma_frequency_eV": 2.28, "highest_plasma_frequency_eV": 2.59, "resistivity_times_mean_free_path_along_best_axis_1e-16_ohm_m2": 49.2, "resistivity_times_mean_free_path_along_worst_axis_1e-16_ohm_m2": 57.0}, "ground_state": {"method": "r²SCAN", "program": "dft", "energy_above_hull_meV_per_atom": 15, "magnetic_order": "none"}, "notes_on_the_results": {"notes": ["The plasma frequency is 2.59 eV in the ab plane and 2.28 along c, with a root mean square of 2.49. On their own k-mesh, these sums have 0.13 states per eV and atom at the Fermi level.", "The resistivity times λ is 49.2 × 10⁻¹⁶ Ω m² in the ab plane and 57.0 along c, with a harmonic mean of 51.5."]}, "run_times": {"this_property": ["r²SCAN single point with band energies, 5 runs (5 atoms, 400 k-points): from 8 s (bands at 66 k-points) to 24 s (bands at 320 k-points) on 4 vCPUs (AMD EPYC), summing to 92 s.", "r²SCAN single point with band energies, 2 runs (5 atoms, 400 k-points): 7 s (bands at 399 k-points) and 13 s (bands at 1,221 k-points) on 16 vCPUs (AMD EPYC).", "BoltzTraP2, band interpolation and Boltzmann transport, 4 runs (5 atoms, 4 bands): from 4 s (399 irreducible k-points) to 10 s (1,221 irreducible k-points) on 4 vCPUs (AMD EPYC), summing to 25 s.", "Together these used 13 vCPU-minutes."]}}